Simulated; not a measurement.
{"formula": "C12H13NO8", "space_group": "P-1", "property": "electric field gradients and quadrupole couplings", "method": {"name": "r²SCAN+rVV10", "program": "dft", "known_error": "In our tests on 74 crystals, 83 quadrupole couplings of various elements lay typically 10% from the measured ones, and within 25% four times in five, though small ones can be far off."}, "notes": ["The gradients are for atoms at rest. Vzz is the tensor's principal value of largest size. A coupling is the size of eQVzz/h, for the isotope's tabulated quadrupole moment Q (Stone, IAEA, INDC(NDS)-0833, 2021). A site's number counts its element's sites in the structure's order.", "Our tests had no ²H, and no ¹⁴N in a molecule. Where water or a CH₃, NH₃ or NH₄ group turns, a measured coupling is an average, and can be far smaller.", "The remaining notes are on the crystal's structure and ground state.", "In a crystal of molecules, the gap in r²SCAN+rVV10 was typically 35 to 45% narrower than by G₀W₀ in our tests."], "values": {"sites": {"C1": {"Vzz_1e21_V_per_m2": 3.7, "asymmetry": 0.72}, "C2": {"Vzz_1e21_V_per_m2": 3.07, "asymmetry": 0.18}, "C3": {"Vzz_1e21_V_per_m2": 3.56, "asymmetry": 0.56}, "C4": {"Vzz_1e21_V_per_m2": 2.74, "asymmetry": 0.35}, "C5": {"Vzz_1e21_V_per_m2": 2.3, "asymmetry": 0.56}, "C6": {"Vzz_1e21_V_per_m2": 3.82, "asymmetry": 0.17}, "C7": {"Vzz_1e21_V_per_m2": 2.44, "asymmetry": 0.42}, "C8": {"Vzz_1e21_V_per_m2": 3.74, "asymmetry": 0.27}, "C9": {"Vzz_1e21_V_per_m2": 3.52, "asymmetry": 0.71}, "C10": {"Vzz_1e21_V_per_m2": 2.39, "asymmetry": 0.43}, "C11": {"Vzz_1e21_V_per_m2": 3.76, "asymmetry": 0.18}, "C12": {"Vzz_1e21_V_per_m2": 0.96, "asymmetry": 0.33}, "H1": {"Vzz_1e21_V_per_m2": 2.94, "asymmetry": 0.04, "isotope": "2H", "quadrupole_coupling_size_MHz": 0.203, "highest_NQR_line_MHz": 0.155}, "H2": {"Vzz_1e21_V_per_m2": 2.75, "asymmetry": 0.06, "isotope": "2H", "quadrupole_coupling_size_MHz": 0.19, "highest_NQR_line_MHz": 0.145}, "H3": {"Vzz_1e21_V_per_m2": 1.25, "asymmetry": 0.36, "isotope": "2H", "quadrupole_coupling_size_MHz": 0.086, "highest_NQR_line_MHz": 0.073}, "H4": {"Vzz_1e21_V_per_m2": 2.78, "asymmetry": 0.04, "isotope": "2H", "quadrupole_coupling_size_MHz": 0.192, "highest_NQR_line_MHz": 0.146}, "H5": {"Vzz_1e21_V_per_m2": 2.98, "asymmetry": 0.05, "isotope": "2H", "quadrupole_coupling_size_MHz": 0.206, "highest_NQR_line_MHz": 0.157}, "H6": {"Vzz_1e21_V_per_m2": 2.82, "asymmetry": 0.06, "isotope": "2H", "quadrupole_coupling_size_MHz": 0.195, "highest_NQR_line_MHz": 0.149}, "H7": {"Vzz_1e21_V_per_m2": 2.17, "asymmetry": 0.14, "isotope": "2H", "quadrupole_coupling_size_MHz": 0.15, "highest_NQR_line_MHz": 0.118}, "H8": {"Vzz_1e21_V_per_m2": 2.91, "asymmetry": 0.04, "isotope": "2H", "quadrupole_coupling_size_MHz": 0.201, "highest_NQR_line_MHz": 0.153}, "H9": {"Vzz_1e21_V_per_m2": 2.75, "asymmetry": 0.03, "isotope": "2H", "quadrupole_coupling_size_MHz": 0.19, "highest_NQR_line_MHz": 0.144}, "H10": {"Vzz_1e21_V_per_m2": 2.92, "asymmetry": 0.04, "isotope": "2H", "quadrupole_coupling_size_MHz": 0.202, "highest_NQR_line_MHz": 0.154}, "H11": {"Vzz_1e21_V_per_m2": 2.72, "asymmetry": 0.07, "isotope": "2H", "quadrupole_coupling_size_MHz": 0.188, "highest_NQR_line_MHz": 0.144}, "H12": {"Vzz_1e21_V_per_m2": 1.66, "asymmetry": 0.13, "isotope": "2H", "quadrupole_coupling_size_MHz": 0.115, "highest_NQR_line_MHz": 0.09}, "H13": {"Vzz_1e21_V_per_m2": 2.77, "asymmetry": 0.04, "isotope": "2H", "quadrupole_coupling_size_MHz": 0.192, "highest_NQR_line_MHz": 0.146}, "O1": {"Vzz_1e21_V_per_m2": -14.3, "asymmetry": 0.12, "isotope": "17O", "quadrupole_coupling_size_MHz": 8.84, "highest_NQR_line_MHz": 2.65}, "O2": {"Vzz_1e21_V_per_m2": -11.7, "asymmetry": 0.72, "isotope": "17O", "quadrupole_coupling_size_MHz": 7.26, "highest_NQR_line_MHz": 2.01}, "O3": {"Vzz_1e21_V_per_m2": 11.4, "asymmetry": 0.16, "isotope": "17O", "quadrupole_coupling_size_MHz": 7.09, "highest_NQR_line_MHz": 2.11}, "O4": {"Vzz_1e21_V_per_m2": -14.2, "asymmetry": 0.13, "isotope": "17O", "quadrupole_coupling_size_MHz": 8.81, "highest_NQR_line_MHz": 2.63}, "O5": {"Vzz_1e21_V_per_m2": 12.4, "asymmetry": 0.16, "isotope": "17O", "quadrupole_coupling_size_MHz": 7.65, "highest_NQR_line_MHz": 2.28}, "O6": {"Vzz_1e21_V_per_m2": -13.1, "asymmetry": 0.33, "isotope": "17O", "quadrupole_coupling_size_MHz": 8.09, "highest_NQR_line_MHz": 2.38}, "O7": {"Vzz_1e21_V_per_m2": -11.7, "asymmetry": 0.66, "isotope": "17O", "quadrupole_coupling_size_MHz": 7.26, "highest_NQR_line_MHz": 2.03}, "O8": {"Vzz_1e21_V_per_m2": 11.7, "asymmetry": 0.17, "isotope": "17O", "quadrupole_coupling_size_MHz": 7.25, "highest_NQR_line_MHz": 2.16}, "N": {"Vzz_1e21_V_per_m2": 1.88, "asymmetry": 0.15, "Vzz_axis": "towards a neighbouring C", "isotope": "14N", "quadrupole_coupling_size_MHz": 0.927, "highest_NQR_line_MHz": 0.729}}}, "structure": {"cell": {"a": 7.328, "b": 9.518, "c": 9.677, "alpha": 95.26, "beta": 96.89, "gamma": 111.75}, "sites": [["C", "2i", 0.2162, 0.3491, 0.107], ["C", "2i", 0.2388, 0.1626, 0.2633], ["C", "2i", 0.2426, 1.0017, 0.4443], ["C", "2i", 0.239, 0.2021, 0.1289], ["C", "2i", 0.2467, 0.0235, 0.2923], ["C", "2i", 0.2297, 0.621, 0.6944], ["C", "2i", 0.254, 0.1025, 0.0195], ["C", "2i", 0.2627, 0.7654, 0.1885], ["C", "2i", 0.2485, 0.1402, 0.8735], ["C", "2i", 0.2623, 0.9228, 0.1818], ["C", "2i", 0.2696, 0.967, 0.0486], ["C", "2i", 0.2595, 0.5226, 0.574], ["H", "2i", 0.0913, 0.4451, 0.8046], ["H", "2i", 0.0921, 0.6399, 0.6718], ["H", "2i", 0.1795, 0.7842, 0.3925], ["H", "2i", 0.1365, 0.4107, 0.5503], ["H", "2i", 0.2102, 0.6104, 0.9083], ["H", "2i", 0.2298, 0.2392, 0.3498], ["H", "2i", 0.2587, 0.068, 0.6842], ["H", "2i", 0.2819, 0.8906, 0.9641], ["H", "2i", 0.2689, 0.5779, 0.4798], ["H", "2i", 0.3388, 0.5144, 0.8436], ["H", "2i", 0.3523, 0.7325, 0.721], ["H", "2i", 0.3629, 0.5689, 0.1259], ["H", "2i", 0.3966, 0.5034, 0.6011], ["O", "2i", 0.0546, 0.356, 0.0752], ["O", "2i", 0.1775, 0.6873, 0.2787], ["O", "2i", 0.2024, 0.8669, 0.4808], ["O", "2i", 0.2349, 0.2587, 0.8454], ["O", "2i", 0.2554, 0.0333, 0.7805], ["O", "2i", 0.2759, 0.1135, 0.5334], ["O", "2i", 0.3424, 0.7151, 0.0991], ["O", "2i", 0.3864, 0.4689, 0.1363], ["N", "2i", 0.2178, 0.5434, 0.8218]], "relaxed_in": "r²SCAN+rVV10", "starting_structure": "a measured one from the Crystallography Open Database"}, "ground_state": {"method": "r²SCAN+rVV10", "program": "dft", "energy_above_hull_meV_per_atom": 145, "magnetic_order": "none"}, "notes_on_the_results": {"notes": ["By Löwdin's projections, N's p orbital along the axis of Vzz holds 1.28 electrons, and the two across it 1.40 each on average. These counts move charge from anions to cations, so they compare only between sites with like neighbours, and to about 0.03 electron. In our tests an imbalance of under 0.2 electron followed the gradient poorly."]}, "run_times": {"this_property": ["r²SCAN+rVV10 single point with electric field gradients (68 atoms, 72 k-points): 22 s on 16 vCPUs (AMD EPYC).", "r²SCAN+rVV10 single point (68 atoms, 72 k-points): 78 s on 16 vCPUs (Intel Xeon).", "Together these used 27 vCPU-minutes."]}}